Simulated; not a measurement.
{"material": "monolayer ZrS₂ on Os(0001)", "family": "contacts to monolayer semiconductors", "design": {"channel": "ZrS2", "contact": "Os", "face": null}, "system": "monolayer ZrS₂ on Os(0001)", "channel": "ZrS₂", "contact": "Os", "contact_structure": "hcp", "contact_face": "(0001)", "method": "One unstrained sheet on a slab of the contact, relaxed in r²SCAN+rVV10 by our DFT code, with 0.1 eV of Gaussian smearing, from a structure that the learned potential PET-MAD had chosen and relaxed. The free sheet's HSE06 band edges, with spin–orbit shifts from r²SCAN in VASP, are placed by the electrostatic potential at the sheet's innermost atoms. The values are the cells' weighted mean.", "check_against_measurements": {"summary": "Against published spectra of 18 monolayers on clean conductors (such as those of Bruix et al.), hole barriers were 0.20 eV off (root mean square, and 0.64 at worst), and the change from one channel to another 0.13 eV off, while three monolayer transistors' electron barriers (Xing et al. and Liu et al.) were 0.16 to 0.63 eV under the calculated ones. The change from one contact to another is much less sure: in those spectra it was 0.23 eV off, no better than predicting no change (0.20), and in devices, mostly of thicker flakes that were calculated as one sheet, it was 0.34 eV off against 0.42, a gain that rests on one laboratory's series, with only 5 of 14 large calculated changes measured at half their size or more. One more measured contact gave no result, as its relaxation didn't settle. A later comparison, with one spectrum each of MoSSe, WSSe, PtTe₂, phosphorene, arsenene and PbI₂ (such as that of Sakano et al.), was worse: their hole barriers were 0.38 eV off (0.73 for phosphorene), and a change of channel 0.41 eV, against 0.73 for predicting none. Beyond those, only the dichalcogenides of Mo and W, PtSe₂, InSe and GaSe were compared. The other properties, the metallic compounds and most of the other contacts weren't.", "properties": {"electron barrier": {"bar": "missed, with an error of 0.23 eV in a change of contact in spectra, against 0.20 for predicting no change, though it met the bar in devices and, over all the spectra, for a change of channel", "least_change_taken_as_resolved": "0.45 eV"}, "hole barrier": {"bar": "missed, with an error of 0.23 eV in a change of contact in spectra, against 0.20 for predicting no change, though it met the bar in devices and, over all the spectra, for a change of channel", "least_change_taken_as_resolved": "0.45 eV"}}, "failed": {"a barrier's change between two contacts, against spectra": "an error in a change of 0.23 eV, against a bar of 0.40 and 0.20 for predicting no change, though it beat that against devices"}}, "limits": "This is an ideal, clean and static contact to an undoped sheet, unlike a metal that is evaporated straight onto one. The free sheet's edges are moved rigidly, which leaves out the contact's screening of the gap and the mixing of their states. Barriers read from transistors can be far lower. Only pure Fe, Co and Ni have spin, and no charge density wave is looked for, though a contact's free top layer can relax into one. The sheet can shift one thin slab's work function by up to about 0.3 eV.", "caution": "Some of these results are doubtful; see the notes after them.", "definitions": "The electron barrier is the sheet's conduction edge less the Fermi level, and the hole barrier the Fermi level less its valence edge. The spacing is between the two facing planes of atoms. The work of separation parts the two without letting either relax.", "free_sheet": {"structure": "1T", "lattice_A": [3.678, 3.678], "ionisation_energy_eV": 7.059, "electron_affinity_eV": 5.073}, "values": {"electron_barrier_eV": 0.573, "hole_barrier_eV": 1.413, "work_function_of_slab_underside_eV": 5.392, "vacuum_level_change_on_adding_sheet_eV": -0.078, "rigid_work_of_separation_J_per_m2": 1.699, "spacing_between_outer_planes_A": 2.222}, "cells": [{"contact_thickness": "5 planes", "contact_strains": [0.018, 0.018], "area_A2": 46.86, "weight": 0.5, "values": {"electron_barrier_eV": 0.579, "hole_barrier_eV": 1.407, "work_function_of_slab_underside_eV": 5.369, "vacuum_level_change_on_adding_sheet_eV": -0.051, "rigid_work_of_separation_J_per_m2": 1.704, "spacing_between_outer_planes_A": 2.22}, "largest_force_eV_per_A": 0.026, "structure_from_learned_potential": {"cell_A": [[7.356, 0.0, 0.0], [-3.678, 6.371, 0.0], [0.0, 0.0, 27.613]], "symbols": ["Zr", "S", "S", "Zr", "S", "S", "Zr", "S", "S", "Zr", "S", "S", "Os", "Os", "Os", "Os", "Os", "Os", "Os", "Os", "Os", "Os", "Os", "Os", "Os", "Os", "Os", "Os", "Os", "Os", "Os", "Os", "Os", "Os", "Os", "Os", "Os", "Os", "Os", "Os", "Os", "Os", "Os", "Os", "Os", "Os", "Os"], "positions_A": [[1.332, 4.75, 18.992], [1.169, 6.751, 20.611], [3.236, 5.986, 17.774], [-0.585, 7.873, 18.998], [-0.528, 10.006, 20.419], [1.464, 8.757, 17.777], [5.029, 4.654, 19.001], [5.114, 6.732, 20.613], [6.826, 5.761, 17.411], [3.148, 7.882, 19.579], [3.166, 10.159, 20.612], [4.748, 8.9, 17.777], [-0.032, -0.029, 15.474], [2.653, 0.922, 15.489], [0.567, 2.715, 15.474], [-1.6, 4.566, 15.487], [5.247, 1.861, 15.474], [3.153, 3.639, 15.438], [1.05, 5.432, 15.488], [-0.525, 1.517, 13.398], [2.102, 2.427, 13.398], [0.0, 4.247, 13.398], [-2.102, 6.067, 13.398], [4.729, 3.337, 13.398], [2.627, 5.157, 13.398], [4.204, 0.607, 13.398], [0.0, 0.0, 11.233], [2.627, 0.91, 11.233], [0.525, 2.73, 11.233], [-1.576, 4.55, 11.233], [5.254, 1.82, 11.233], [3.153, 3.64, 11.233], [1.051, 5.461, 11.233], [-0.525, 1.517, 9.066], [2.102, 2.427, 9.066], [0.0, 4.247, 9.066], [-2.102, 6.067, 9.066], [4.729, 3.337, 9.066], [2.627, 5.157, 9.066], [4.204, 0.607, 9.066], [0.0, 0.0, 7.0], [2.627, 0.91, 7.0], [0.525, 2.73, 7.0], [-1.576, 4.55, 7.0], [5.254, 1.82, 7.0], [3.153, 3.64, 7.0], [1.051, 5.461, 7.0]]}, "structure_after_dft": {"cell_A": [[7.356, 0.0, 0.0], [-3.678, 6.371, 0.0], [0.0, 0.0, 27.613]], "symbols": ["Zr", "S", "S", "Zr", "S", "S", "Zr", "S", "S", "Zr", "S", "S", "Os", "Os", "Os", "Os", "Os", "Os", "Os", "Os", "Os", "Os", "Os", "Os", "Os", "Os", "Os", "Os", "Os", "Os", "Os", "Os", "Os", "Os", "Os", "Os", "Os", "Os", "Os", "Os", "Os", "Os", "Os", "Os", "Os", "Os", "Os"], "positions_A": [[1.358, 4.772, 18.98], [1.172, 6.77, 20.575], [3.264, 5.994, 17.731], [-0.612, 7.888, 18.982], [-0.527, 10.009, 20.39], [1.457, 8.733, 17.732], [5.032, 4.624, 18.981], [5.106, 6.728, 20.576], [6.829, 5.762, 17.38], [3.151, 7.885, 19.55], [3.177, 10.156, 20.575], [4.733, 8.927, 17.732], [-0.036, -0.028, 15.424], [2.651, 0.913, 15.432], [0.567, 2.713, 15.425], [-1.59, 4.57, 15.432], [5.248, 1.865, 15.425], [3.152, 3.64, 15.398], [1.041, 5.438, 15.432], [-0.525, 1.517, 13.379], [2.102, 2.427, 13.379], [0.0, 4.247, 13.379], [-2.102, 6.067, 13.379], [4.729, 3.337, 13.379], [2.627, 5.157, 13.379], [4.204, 0.607, 13.379], [0.0, 0.0, 11.228], [2.627, 0.91, 11.228], [0.525, 2.73, 11.228], [-1.576, 4.55, 11.228], [5.254, 1.82, 11.228], [3.153, 3.64, 11.228], [1.051, 5.461, 11.228], [-0.525, 1.517, 9.071], [2.102, 2.427, 9.071], [0.0, 4.247, 9.071], [-2.102, 6.067, 9.071], [4.729, 3.337, 9.071], [2.627, 5.157, 9.071], [4.204, 0.607, 9.071], [0.0, 0.0, 7.034], [2.627, 0.91, 7.034], [0.525, 2.73, 7.034], [-1.576, 4.55, 7.034], [5.254, 1.82, 7.034], [3.153, 3.64, 7.034], [1.051, 5.461, 7.034]]}}, {"contact_thickness": "6 planes", "contact_strains": [0.018, 0.018], "area_A2": 46.86, "weight": 0.5, "values": {"electron_barrier_eV": 0.566, "hole_barrier_eV": 1.42, "work_function_of_slab_underside_eV": 5.415, "vacuum_level_change_on_adding_sheet_eV": -0.105, "rigid_work_of_separation_J_per_m2": 1.695, "spacing_between_outer_planes_A": 2.224}, "largest_force_eV_per_A": 0.027, "structure_from_learned_potential": {"cell_A": [[7.356, 0.0, 0.0], [-3.678, 6.371, 0.0], [0.0, 0.0, 29.761]], "symbols": ["Zr", "S", "S", "Zr", "S", "S", "Zr", "S", "S", "Zr", "S", "S", "Os", "Os", "Os", "Os", "Os", "Os", "Os", "Os", "Os", "Os", "Os", "Os", "Os", "Os", "Os", "Os", "Os", "Os", "Os", "Os", "Os", "Os", "Os", "Os", "Os", "Os", "Os", "Os", "Os", "Os", "Os", "Os", "Os", "Os", "Os", "Os", "Os", "Os", "Os", "Os", "Os", "Os"], "positions_A": [[2.403, 3.747, 21.149], [2.489, 5.826, 22.761], [4.199, 4.852, 19.559], [0.521, 6.972, 21.727], [0.54, 9.25, 22.76], [2.119, 7.99, 19.925], [6.059, 3.841, 21.138], [5.897, 5.843, 22.758], [7.966, 5.078, 19.923], [4.145, 6.967, 21.146], [4.201, 9.1, 22.566], [6.194, 7.85, 19.925], [0.027, 0.012, 17.637], [2.62, 0.951, 17.622], [0.526, 2.729, 17.586], [-1.577, 4.521, 17.637], [5.296, 1.805, 17.622], [3.129, 3.656, 17.635], [1.019, 5.431, 17.622], [-0.525, 1.517, 15.546], [2.102, 2.427, 15.546], [0.0, 4.247, 15.546], [-2.102, 6.067, 15.546], [4.729, 3.337, 15.546], [2.627, 5.157, 15.546], [4.204, 0.607, 15.546], [0.0, 0.0, 13.378], [2.627, 0.91, 13.378], [0.525, 2.73, 13.378], [-1.576, 4.55, 13.378], [5.254, 1.82, 13.378], [3.153, 3.64, 13.378], [1.051, 5.461, 13.378], [-0.525, 1.517, 11.236], [2.102, 2.427, 11.236], [0.0, 4.247, 11.236], [-2.102, 6.067, 11.236], [4.729, 3.337, 11.236], [2.627, 5.157, 11.236], [4.204, 0.607, 11.236], [0.0, 0.0, 9.066], [2.627, 0.91, 9.066], [0.525, 2.73, 9.066], [-1.576, 4.55, 9.066], [5.254, 1.82, 9.066], [3.153, 3.64, 9.066], [1.051, 5.461, 9.066], [-0.525, 1.517, 7.0], [2.102, 2.427, 7.0], [0.0, 4.247, 7.0], [-2.102, 6.067, 7.0], [4.729, 3.337, 7.0], [2.627, 5.157, 7.0], [4.204, 0.607, 7.0]]}, "structure_after_dft": {"cell_A": [[7.356, 0.0, 0.0], [-3.678, 6.371, 0.0], [0.0, 0.0, 29.761]], "symbols": ["Zr", "S", "S", "Zr", "S", "S", "Zr", "S", "S", "Zr", "S", "S", "Os", "Os", "Os", "Os", "Os", "Os", "Os", "Os", "Os", "Os", "Os", "Os", "Os", "Os", "Os", "Os", "Os", "Os", "Os", "Os", "Os", "Os", "Os", "Os", "Os", "Os", "Os", "Os", "Os", "Os", "Os", "Os", "Os", "Os", "Os", "Os", "Os", "Os", "Os", "Os", "Os", "Os"], "positions_A": [[2.406, 3.718, 21.128], [2.475, 5.819, 22.72], [4.202, 4.852, 19.529], [0.524, 6.975, 21.687], [0.55, 9.242, 22.719], [2.108, 8.02, 19.873], [6.082, 3.862, 21.126], [5.904, 5.863, 22.72], [7.995, 5.08, 19.873], [4.119, 6.974, 21.129], [4.202, 9.099, 22.536], [6.182, 7.824, 19.873], [0.023, 0.001, 17.571], [2.624, 0.955, 17.562], [0.525, 2.73, 17.538], [-1.587, 4.53, 17.571], [5.294, 1.8, 17.562], [3.141, 3.66, 17.571], [1.013, 5.436, 17.562], [-0.525, 1.517, 15.514], [2.102, 2.427, 15.514], [0.0, 4.247, 15.514], [-2.102, 6.067, 15.514], [4.729, 3.337, 15.514], [2.627, 5.157, 15.514], [4.204, 0.607, 15.514], [0.0, 0.0, 13.389], [2.627, 0.91, 13.389], [0.525, 2.73, 13.389], [-1.576, 4.55, 13.389], [5.254, 1.82, 13.389], [3.153, 3.64, 13.389], [1.051, 5.461, 13.389], [-0.525, 1.517, 11.22], [2.102, 2.427, 11.22], [0.0, 4.247, 11.22], [-2.102, 6.067, 11.22], [4.729, 3.337, 11.22], [2.627, 5.157, 11.22], [4.204, 0.607, 11.22], [0.0, 0.0, 9.089], [2.627, 0.91, 9.089], [0.525, 2.73, 9.089], [-1.576, 4.55, 9.089], [5.254, 1.82, 9.089], [3.153, 3.64, 9.089], [1.051, 5.461, 9.089], [-0.525, 1.517, 7.047], [2.102, 2.427, 7.047], [0.0, 4.247, 7.047], [-2.102, 6.067, 7.047], [4.729, 3.337, 7.047], [2.627, 5.157, 7.047], [4.204, 0.607, 7.047]]}}], "notes_on_the_results": {"notes": ["the sheet is chemically bound, by over 1 J/m², so mixed states may lie in its gap, and the barriers only say where the free sheet's edges would lie"]}, "run_times": ["starting structure from the learned potential PET-MAD, 2 runs (47 to 54 atoms): 49 to 51 s each on 16 vCPUs (AMD EPYC).", "r²SCAN+rVV10 relaxation in our DFT code, 2 runs (47 to 54 atoms): 150 to 219 s each on 16 vCPUs (AMD EPYC).", "r²SCAN+rVV10 single point in our DFT code, 2 runs (47 to 54 atoms): 182 to 187 s each on 16 vCPUs (AMD EPYC).", "r²SCAN+rVV10 single points on the whole and its two parts in our DFT code, 2 runs (47 to 54 atoms): 91 to 102 s each on 16 vCPUs (AMD EPYC)."]}